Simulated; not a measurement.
{"formula": "MgMn3TiO8", "space_group": "C2/m", "property": "relaxed structure and formation energy", "method": {"name": "r²SCAN+U (U = 1.7 eV on Mn and 1.4 eV on Ti)", "program": "dft", "known_error": "On oxides and halides with a U in our tests, it missed measured formation enthalpies by 0.03 eV per atom and volumes by 1% on average. Its competing phases and elements may have used any of our builds. Put on one zero, their energies agreed within 0.13 meV per atom in nine of ten, but about one magnetic run in fifty ended in another state."}, "notes": ["A learned potential took the relaxation's first steps, and DFT finished it. No distortion of lower symmetry was looked for, except any that an order of spins or orbitals brings, so the crystal may be unstable against one.", "The hull is built from a list of measured and predicted phases of these elements, in the same method. Most of those were relaxed by a learned potential and then loosely by DFT, which in a few left the potential's cell as it was.", "The energies of the metals with a U, and of O₂, F₂ and Cl₂, each have a shift that is fitted to measured formation enthalpies.", "A label such as Mn1 counts that element's sites, in the structure's order.", "The formation energy is relative to hcp Mg, Mn's fitted energy, Ti's fitted energy and O₂'s fitted energy.", "The relaxed crystal is itself among the listed phases, one from the Materials Project.", "Its gap is called direct or indirect in the zone of the magnetic cell, which is twice as large as the crystal's primitive cell and folds its bands.", "In our tests on oxides of divalent Mn or Ni, the gap in r²SCAN with a U was mostly too narrow, by up to 1.8 eV.", "r²SCAN+U can choose the wrong magnetic order, or give one to a crystal that really has none."], "caution": "Some of these results are doubtful; see the notes after them.", "structure": {"cell": {"a": 10.163, "b": 5.827, "c": 6.212, "beta": 124.22}, "sites": [["Mg", "2a", 0, 0, 0], ["Mn", "2d", 0, 0.5, 0.5], ["Mn", "4e", 0.25, 0.25, 0], ["Ti", "2b", 0, 0.5, 0], ["O", "4i", 0.2457, 0, 0.1953], ["O", "4i", 0.2637, 0, 0.8089], ["O", "8j", 0.0238, 0.2635, 0.8022]], "relaxed_in": "r²SCAN+U (U = 1.7 eV on Mn and 1.4 eV on Ti)", "before_relaxation": {"source": "a calculated one from the Materials Project", "space_group": "C2/m", "cell": {"a": 10.283, "b": 5.926, "c": 6.284, "beta": 123.64}, "sites": [["Mg", "2a", 0, 0, 0], ["Mn", "2d", 0, 0.5, 0.5], ["Mn", "4e", 0.25, 0.25, 0], ["Ti", "2b", 0, 0.5, 0], ["O", "4i", 0.2456, 0, 0.1968], ["O", "4i", 0.266, 0, 0.809], ["O", "8j", 0.024, 0.2646, 0.8029]]}}, "values": {"formation_energy_eV_per_atom": -2.355, "energy_above_hull_meV_per_atom": 102, "band_gap_eV": 1.34, "gap_is_direct": false, "least_direct_gap_eV": 1.37, "density_g_per_cm3": 3.98, "volume_Å3_per_atom": 11.7, "magnetic_order": "antiferromagnetic", "kind_of_order_is_decided_in_this_method": true, "net_moment_μB_per_formula_unit": 0.0, "dimensions_of_bonding": 3, "is_polar": false, "nearest_neighbours_Å": {"Mn–O": 1.9, "Ti–O": 1.95, "Mg–O": 2.06}, "neighbours": {"Mg": "6 O (4 at 2.06 and 2 at 2.07 Å) [MgO₆ octahedron, angles 81 to 99°]", "Mn1": "6 O (2 at 2.18 and 4 at 2.23 Å) [MnO₆ octahedron, angles 76 to 104°]", "Mn2": "6 O (2 at 1.90, 2 at 1.91 and 2 at 1.93 Å) [MnO₆ octahedron, angles 81 to 99°]", "Ti": "6 O (4 at 1.95 and 2 at 1.99 Å) [TiO₆ octahedron, angles 81 to 99°]", "O1": "3 Mn (2 at 1.91 and 1 at 2.18 Å) and 1 Mg at 2.07 Å", "O2": "2 Mn at 1.93 Å and 1 Ti at 1.99 Å", "O3": "2 Mn at 1.90 and 2.23 Å, 1 Ti at 1.95 Å and 1 Mg at 2.06 Å"}, "shortest_distances_of_other_pairs_Å": {"Mg–Ti": 2.91, "Mn–Mn": 2.91, "Mg–Mn": 2.93, "Mn–Ti": 2.93}, "lowest_mixture_of_other_formulas": [{"formula": "Mn2O3", "space_group": "Pbca", "share_of_atoms": 0.385, "formation_energy_eV_per_atom": -2.018, "structure_is_from": "the Materials Project"}, {"formula": "Mg2Mn3O8", "space_group": "R-3m", "share_of_atoms": 0.333, "formation_energy_eV_per_atom": -2.27, "structure_is_by_analogy": true}, {"formula": "MgTi2O5", "space_group": "Cmcm", "share_of_atoms": 0.205, "formation_energy_eV_per_atom": -3.271, "structure_is_from": "the Materials Project"}, {"formula": "TiO2", "space_group": "I4_1/amd", "share_of_atoms": 0.077, "formation_energy_eV_per_atom": -3.301, "structure_is_from": "the Materials Project"}], "energy_above_that_mixture_meV_per_atom": 102}, "notes_on_the_results": {"notes": ["Through its 6 O, Mg shares edges with 4 Mn and 2 Ti, and corners with 6 Mn. Through its 6 O, Mn1 shares edges with 4 Mn and 2 Ti, and corners with 6 Mg. Through its 6 O, Mn2 shares edges with 2 Mg, 4 Mn and 2 Ti. Through its 6 O, Ti shares edges with 2 Mg and 6 Mn.", "Another structure of this formula, one from the Materials Project in space group Cm, lies 10 meV per atom below the crystal. That structure has a formation energy of −2.365 eV per atom and 11.3 Å³ per atom, and is listed with 13 atoms in its primitive cell. On its own mesh of k-points, that structure's gap is 0.9 eV in r²SCAN+U (a full calculation may find another magnetic order, and a gap that differs by about 1 eV).", "The TiO₂ in the mixture lies 8 meV per atom below its usual form, which is in space group P4_2/mnm (COD 9001681).", "In rougher runs, whose k-points may differ, another magnetic order lies only 1.3 meV per Mn above the one that is given, and has a gap in r²SCAN+U that is about 0.3 eV narrower.", "Occupations of the d shells' natural orbitals, out of 1 for each spin, with U = 1.7 eV on Mn and 1.4 eV on Ti: Mn1, majority 1.00 × 2, 0.99 × 2, 0.98 and minority 0.09 × 2, 0.03, 0.02 × 2; Mn2, majority 1.00, 0.99 × 2, 0.51, 0.49 and minority 0.33, 0.32, 0.13, 0.12, 0.11; Ti, 0.31 × 2, 0.18, 0.15 × 2 in both spins."]}, "run_times": {"relaxation_and_ground_state": ["The learned potential PET-OMat, first guess at the structure, which DFT may not use (13 atoms): 10 s on 4 vCPUs (AMD EPYC).", "r²SCAN+U single point, 11 runs (spin-polarised): from 9 s (13 atoms, 48 k-points, light settings) to 33 s (26 atoms, 24 k-points, light settings) on 4 vCPUs (Intel Xeon), summing to 3.9 min.", "r²SCAN+U single point, 5 runs (spin-polarised): from 7 s (26 atoms, 24 k-points, light settings) to 22 s (26 atoms, 144 k-points) on 16 vCPUs, summing to 65 s.", "r²SCAN+U relaxation, 3 runs (spin-polarised): from 13 s (13 atoms, 5×5×5 k-mesh, 5 steps) to 24 s (26 atoms, 144 k-points, 6 steps) on 16 vCPUs, summing to 55 s.", "r²SCAN+U single point with band energies, 3 runs (26 atoms, 144 k-points, spin-polarised): from 29 s (bands at 78 k-points) to 54 s (bands at 30 k-points) on 16 vCPUs, summing to 2.0 min.", "Together these used 81 vCPU-minutes."]}}